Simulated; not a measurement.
{"formula": "Li4Fe2Cr3Ti3O16", "space_group": "P1", "property": "Bader charges", "method": {"name": "r²SCAN+U (U = 2.5 eV on Fe, 1 eV on Cr and 1.4 eV on Ti), with Bader's analysis of the density", "program": "our DFT code", "known_error": "In our tests on over 100 crystals, our DFT code's and VASP's mean charges of an element differed by 0.01 e in the median, and by about 0.3 e at most, in perchlorates, where our DFT code's match a calculation with all the electrons."}, "notes": ["Sites are numbered by element in the order of the structure's list, and are given only where an element's atoms differ by 0.05 e or more.", "A Bader charge is not an oxidation state: in a salt it's usually smaller, and in an alloy it also counts how the atoms share the space.", "Our own script averages the atoms' charges, and gives any maximum of the density on a bond between two like atoms of a non-metal or metalloid to those atoms.", "The remaining notes are on the crystal's structure and ground state.", "In our tests on oxides, the gap in r²SCAN with a U missed measured ones by 0.5 eV on average, and was about as often too wide as too narrow.", "r²SCAN+U can choose the wrong magnetic order, or give one to a crystal that really has none."], "structure": {"cell": {"a": 5.827, "b": 5.839, "c": 9.486, "alpha": 90.23, "beta": 89.95, "gamma": 60.23}, "sites": [["Li", "1a", 0, 0, 0], ["Li", "1a", -0.002, 0.0128, 0.4964], ["Li", "1a", 0.3357, 0.3381, 0.5977], ["Li", "1a", 0.6609, 0.6846, 0.1014], ["Fe", "1a", 0.34, 0.3468, 0.0022], ["Fe", "1a", 0.6758, 0.6692, 0.5016], ["Cr", "1a", 0.1763, 0.6789, 0.287], ["Cr", "1a", 0.6605, 0.1794, 0.2805], ["Cr", "1a", 0.8308, 0.8389, 0.7814], ["Ti", "1a", 0.1618, 0.1974, 0.272], ["Ti", "1a", 0.3422, 0.8349, 0.7763], ["Ti", "1a", 0.8391, 0.3455, 0.7814], ["O", "1a", 0.0025, 0.0082, 0.6817], ["O", "1a", 0.0047, 0.0104, 0.1841], ["O", "1a", 0.0325, 0.5013, 0.16], ["O", "1a", 0.1642, 0.1717, 0.8933], ["O", "1a", 0.1668, 0.6837, 0.8929], ["O", "1a", 0.3298, 0.3444, 0.3909], ["O", "1a", 0.3276, 0.8398, 0.3921], ["O", "1a", 0.4716, 0.4991, 0.1637], ["O", "1a", 0.4765, 0.0508, 0.1559], ["O", "1a", 0.5181, 0.9679, 0.6556], ["O", "1a", 0.5201, 0.5226, 0.6604], ["O", "1a", 0.6635, 0.6725, 0.8912], ["O", "1a", 0.6783, 0.1746, 0.8945], ["O", "1a", 0.8402, 0.3344, 0.3947], ["O", "1a", 0.8507, 0.8385, 0.3872], ["O", "1a", 0.965, 0.5223, 0.6578]], "relaxed_in": "r²SCAN+U (U = 2.5 eV on Fe, 1 eV on Cr and 1.4 eV on Ti)", "starting_structure": "a calculated one from the Materials Project"}, "values": {"mean_charges_e": {"Li": 0.89, "Fe": 1.95, "Cr": 1.92, "Ti": 2.36, "O": -1.27}, "charges_of_unlike_sites_e": {"Cr1": 2.04, "Cr2": 1.87, "Cr3": 1.85, "O1": -1.3, "O2": -1.27, "O3": -1.24, "O4": -1.31, "O5": -1.31, "O6": -1.25, "O7": -1.24, "O8": -1.21, "O9": -1.27, "O10": -1.28, "O11": -1.27, "O12": -1.27, "O13": -1.3, "O14": -1.31, "O15": -1.22, "O16": -1.27}, "mean_basin_volumes_Å3": {"Li": 2.9, "Fe": 8.1, "Cr": 7.4, "Ti": 6.7, "O": 13.1}}, "ground_state": {"method": "r²SCAN+U", "program": "our DFT code", "energy_above_hull_meV_per_atom": 39, "magnetic_order": "ferrimagnetic"}, "run_times": {"this_property": ["Our DFT code, r²SCAN+U single point with Bader charges (28 atoms, 168 k-points, spin-polarised): 1.7 min on 16 vCPUs (AMD EPYC)."]}}